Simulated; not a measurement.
{"formula": "Ti4SnTe8", "space_group": "F-43m", "property": "electric field gradients and quadrupole couplings", "method": {"name": "r²SCAN+rVV10", "program": "dft", "known_error": "In our tests on 74 crystals, none a known magnet or with a U, 83 quadrupole couplings lay typically 10% from the measured ones, but small ones can be far off, and in four salts with nearly degenerate d orbitals Fe's Mössbauer splittings were mostly 1.6 to 3 times too large."}, "notes": ["The gradients are for atoms at rest. Vzz is the tensor's principal value of largest size. A coupling is the size of eQVzz/h, for the isotope's tabulated quadrupole moment Q (Stone, IAEA, INDC(NDS)-0833, 2021). A site's number counts its element's sites in the structure's order.", "Spin–orbit coupling is left out, which can move the gradients at and beside Sn and Te. In our tests it moved some heavy elements' by next to nothing, and Bi's in Bi₂Se₃ by over half.", "The gradients are those of the magnetic state, whose order, uneven filling of the orbitals or slight distortion can give a site a gradient or an asymmetry that the structure's symmetry forbids. Where it makes a site's atoms differ, the largest is given. An NQR line leaves out the hyperfine field of that order, which would split it.", "The remaining notes are on the crystal's structure and ground state.", "r²SCAN+rVV10 can give a metal moments that are too large, or that the real one lacks, and can choose the wrong order."], "caution": "Some of these results are doubtful; see the notes after them.", "structure": {"cell": {"a": 11.419}, "sites": [["Ti", "16e", 0.3941, 0.3941, 0.3941], ["Sn", "4a", 0, 0, 0], ["Te", "16e", 0.1411, 0.1411, 0.1411], ["Te", "16e", 0.6298, 0.6298, 0.6298]], "relaxed_in": "r²SCAN+rVV10", "starting_structure": "a calculated one from the Alexandria database"}, "values": {"sites": {"Ti": {"Vzz_1e21_V_per_m2": 1.94, "asymmetry": 0.84, "Vzz_axis": "towards a neighbouring Te", "isotope": "49Ti", "quadrupole_coupling_size_MHz": 11.6, "highest_NQR_line_MHz": 2.29}, "Sn": {"Vzz_1e21_V_per_m2": -0.67, "asymmetry": 0.0}, "Te1": {"Vzz_1e21_V_per_m2": 41.1, "asymmetry": 0.01}, "Te2": {"Vzz_1e21_V_per_m2": 3.49, "asymmetry": 0.98}}}, "ground_state": {"method": "r²SCAN+rVV10", "program": "dft", "energy_above_hull_meV_per_atom": 50, "magnetic_order": "antiferromagnetic", "kind_of_order_is_decided_in_this_method": false}, "notes_on_the_results": {"notes": ["At Sn, Te1 and Te2, a coarser mesh of k-points may change the gradient by up to a quarter, or by 0.04 × 10²¹ V/m² where it is small.", "Where the asymmetry is near 1, Vzz's sign and axis say little.", "The remaining notes are on the crystal's structure and ground state.", "The magnetic order is undecided, since the lowest states are too close to rank with confidence.", "In its magnetic order, a distortion strains the crystal by up to 0.2% and shifts atoms by up to 0.04 Å, which is averaged out in the structure that is given."]}, "run_times": {"this_property": ["r²SCAN+rVV10 single point with electric field gradients, 2 runs (26 atoms, spin-polarised): 1.9 min (72 k-points) and 2.6 min (150 k-points) on 16 vCPUs (Intel Xeon)."]}}